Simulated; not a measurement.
{"formula": "C11H10Cu2I2N2S", "space_group": "P-1", "property": "point defect", "of": {"defect": "I vacancy", "site": ["I", "2i", 0.3974, 0.2275, 0.563]}, "method": {"name": "r²SCAN+rVV10 supercell at one k-point, searched from several starting structures in PBEsol, corrected for its size, and set against HSE06's band edges", "program": "VASP 6.6.1, with our DFT code for the band edges and the permittivity, and pydefect 0.10.1 for the correction", "known_error": "Seven anion vacancies' levels were 0.6 eV from measured ones on average; formation energies were 0.5 eV off for Schottky and Frenkel pairs, nearly all in halides, and a like calculation of neutral oxygen vacancies was 0.8 eV off."}, "notes": ["Charges from +3 to −1 were calculated, in a supercell of 112 atoms whose images lie 9.2 Å apart. There, at one mean-value k-point, away from Γ, VASP relaxed twelve defect structures with PBEsol, and then, with r²SCAN+rVV10, the best at each charge that the defect held. A relaxation stops, often at its first step in the second functional, once it is predicted to gain under 4 meV more in the first or 8 meV in the second, and that gain is counted. One that runs out of steps may have up to 50 meV left. The size correction (after Kumagai and Oba) uses a static permittivity of 3.7 to 5.1 by axis. Of two sites it is on the one that is lowest at a charge of +1, by 0.13 eV in PBEsol. Its other charges were started only there, and on another site its levels may differ.", "The remaining notes are on the crystal's structure and ground state.", "r²SCAN binds monovalent Cu in halides too weakly against divalent Cu and the metal, by 0.3 to 0.5 eV for each Cu atom in our tests against measurement. So it makes the real CuCl, CuBr and CuI unstable, and halides with less Cu too stable.", "r²SCAN+rVV10 puts Cu's and Ag's filled d levels too high, so such a compound's gap is typically 0.6 to 1.1 eV too narrow, and can close."], "caution": "Some of these results are doubtful; see the notes after them.", "structure": {"cell": {"a": 7.62, "b": 8.358, "c": 11.757, "alpha": 93.45, "beta": 91.34, "gamma": 109.84}, "sites": [["N", "2i", 0.1274, 0.4238, 0.3769], ["N", "2i", 0.2003, 0.22, 0.1219], ["H", "2i", 0.0173, 0.297, 0.0259], ["H", "2i", 0.0209, 0.1927, 0.4487], ["H", "2i", 0.0929, 0.888, 0.2863], ["H", "2i", 0.1167, 0.3822, 0.7706], ["H", "2i", 0.2057, 0.6509, 0.2997], ["H", "2i", 0.2273, 0.1561, 0.7989], ["H", "2i", 0.2631, 0.9471, 0.9321], ["H", "2i", 0.3068, 0.856, 0.6078], ["H", "2i", 0.4131, 0.0735, 0.3179], ["H", "2i", 0.4937, 0.0875, 0.1757], ["Cu", "2i", 0.3916, 0.4476, 0.4122], ["Cu", "2i", 0.4302, 0.4095, 0.0804], ["C", "2i", 0.0155, 0.715, 0.5991], ["C", "2i", 0.0283, 0.2005, 0.0805], ["C", "2i", 0.0704, 0.9719, 0.2251], ["C", "2i", 0.0872, 0.541, 0.3181], ["C", "2i", 0.092, 0.4769, 0.7199], ["C", "2i", 0.1064, 0.0512, 0.8212], ["C", "2i", 0.1275, 0.9344, 0.8945], ["C", "2i", 0.1994, 0.7423, 0.6319], ["C", "2i", 0.2212, 0.1073, 0.1936], ["C", "2i", 0.239, 0.6212, 0.6943], ["C", "2i", 0.4156, 0.1348, 0.2383], ["S", "2i", 0.4671, 0.6352, 0.7374], ["I", "2i", 0.3738, 0.6939, 0.0658], ["I", "2i", 0.3974, 0.2275, 0.563]], "relaxed_in": "r²SCAN+rVV10", "starting_structure": "a measured one from the Crystallography Open Database"}, "values": {"host_band_gap_eV": 2.78, "stable_charges": [1, 0], "further_charges_may_be_stable": true, "transition_levels": [{"charges": "+1/0", "above_valence_band_eV": null, "below_conduction_band_eV": null}], "formation_energy_with_fermi_level_at_valence_band_top_eV": {"+1": 0.15, "0": null, "-1": 5.49}, "formation_energy_with_fermi_level_in_mid_gap_eV": 1.54, "growth_for_these_energies": {"chemical_potentials_from_elements_at_0_K_eV": {"I": -1.06}, "in_equilibrium_with": ["the phases into which the crystal would decompose, in its place", "elemental C", "I₂ gas at 1000 K and 1 bar", "solid CH₄ from the Materials Project", "solid NH₄I from the Materials Project"]}, "opposite_growth": {"chemical_potentials_from_elements_at_0_K_eV": {"I": -0.68}, "in_equilibrium_with": ["the phases into which the crystal would decompose, in its place", "elemental C", "N₂ gas at 1000 K and 1 bar", "solid CH₄ from the Materials Project", "solid NH₄I from the Materials Project"], "adds_to_formation_energy_eV": 0.38}, "unpaired_electrons": {"+1": 0, "0": 1}}, "ground_state": {"method": "r²SCAN+rVV10", "program": "our DFT code", "energy_above_hull_meV_per_atom": 224, "magnetic_order": "none"}, "notes_on_the_results": {"notes": ["Aligned by the mean electrostatic potential, HSE06's valence-band top lies 0.69 eV below r²SCAN+rVV10's, and its conduction-band bottom 0.33 eV above r²SCAN+rVV10's, whose gap is 1.76 eV with the supercell's settings. These values leave out spin–orbit coupling, which narrows the ground state's gap by 0.04 eV. Unless it is said below, a deep level stays put while those edges move, so its depth changes by that edge's shift.", "It isn't clear whether one of its orbitals shifts with a band edge from r²SCAN to HSE06, which leaves its donor level (between 0.49 and 0.82 eV below the conduction-band bottom) unsettled.", "At a charge of +1, its 2 nearest Cu (at first 2.64 Å away) move about 0.55 Å outwards, and its 5 nearest H (at first 3.03 to 3.21 Å away) move by under 0.05 Å on average. At a charge of 0, with one unpaired electron and 42% of the atoms' spin on two Cu and one C, its 2 nearest Cu (at first 2.64 Å away) move about 0.05 Å outwards, and its 5 nearest H (at first 3.03 to 3.21 Å away) move by up to 0.3 Å outwards and 0.2 Å inwards.", "By these energies the crystal can't form from H₂, I₂ and N₂ at 1000 K and 1 bar (−0.71 eV for H, −1.06 eV for I and −1.03 eV for N), so, of the growths that its competing phases allow, the one that needs the least of those gases is taken, whether or not it is the best. These energies put the crystal 224 meV per atom above its competing phases of other formulas, so it is taken as level with them, which narrows the chemical potentials' range or fixes them.", "At a charge of 0 the defect can capture a hole from the valence-band top, which frees 1.96 eV. Its luminescence isn't settled, since its level (+1/0) turns on whether one of its orbitals moves with a band edge, which is in doubt, so these numbers are only for information. The atoms then move, by 7.7 amu^½ Å in mass-weighted distance, and give 0.48 eV to phonons, so the emission peaks at 1.48 eV. Of that relaxation, 0.05 eV is the correction for the cell's size, mostly for the ions' polarisation beyond it. The motion and its forces are only those within the cell. By the forces that set off that motion, the phonons' mean energy is 30 meV, and so the Huang–Rhys factor is 16. That makes the band 0.29 eV wide at half its height in the cold, and 0.39 eV at 300 K. The two states' parabolas cross 1.1 eV up, which is the classical barrier to capture without light. Any error in HSE06's gap passes into these energies.", "These numbers aren't settled, and are only for information. With the Fermi level at the valence-band top, the formation energy came out at 2.12 eV at a charge of 0. Counted from the valence-band top, the runs put the level (+1/0) at 1.96 eV.", "No growth is in equilibrium with so unstable a crystal. Its own atoms' chemical potentials are on average 0.22 eV higher than those that are used, and one element's may be many times that, which would shift the formation energies, but not the levels.", "At a charge of −1, where it isn't stable, the last carriers may be the band's own, which only so small a cell holds near the defect. HSE06 often makes so wide a gap too narrow, by a few tenths of an eV or, in the widest, by over 2 eV, so levels may lie further from one edge or both than is given, and one just inside the true gap may be missed. The edges' error also passes into the formation energies of charged states, and of those with a shallow or localised carrier."]}, "run_times": {"this_property": ["Our DFT code, r²SCAN single point, 2 runs (56 atoms): 11 s (18 k-points) and 24 s (60 k-points) on 16 vCPUs (AMD EPYC).", "Our DFT code, r²SCAN single point with band energies, 3 runs (56 atoms): from 30 s (18 k-points, bands at 64 k-points) to 48 s (32 k-points, bands at 4 k-points) on 16 vCPUs, summing to 1.8 min.", "Our DFT code, HSE06 single point with band energies (56 atoms, 18 k-points, bands at 3 k-points): 7.6 min on 32 vCPUs (Intel Xeon).", "Our DFT code, r²SCAN DFPT Γ-point phonons, permittivity and Born charges with their ground state (56 atoms, 24 k-points, further k-points of its own for the field's response): 13 min on 16 vCPUs (Intel Xeon).", "pydefect, finite-size charge corrections, 13 runs: 2 to 3 s each on 4 vCPUs, summing to 32 s.", "Its runs, timed or not, include those on the perfect crystal, and any on an element, but not those behind its hull of competing phases."]}}